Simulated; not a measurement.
{"property": "how strain changes a hop's barrier", "host": "monoclinic ZrO2", "formula": "ZrO2", "defect": "an interstitial N", "symbol": "N_i", "method": "Plane-wave PAW DFT in our DFT code, in a supercell of 144 sites with one k-point away from Γ, Gaussian smearing of 0.01 eV and no symmetry, at 0 K and without vibrations, dispersion or spin–orbit coupling. The starts are the lowest form and the highest saddle of the lowest path for long-range travel that a search with elastic bands had found in r²SCAN, without strain and with an older build. r²SCAN relaxed the atoms to 0.005 eV/Å without strain, and to 0.01 at each strain of the series. The saddle, to twice those forces, came from a minimum-mode search that tested its curvature and order once but not its ends, and was mostly followed by relaxations across that mode and our own Newton steps along it. HSE06 and PBEsol each moved the atoms again, without strain. Each method has its own lattice and elastic constants, and its cutoff's middle is 570 eV in r²SCAN, 510 eV in HSE06 and 510 eV in PBEsol. Each relaxed cell was searched for lower electronic states. A strained one starts from the unstrained structure and magnetic order, so another form may come lower under strain. Dipoles come from the stress less the perfect supercell's, averaged over the defect's own symmetry. Charged formation energies have Kumagai and Oba's correction, with r²SCAN's static permittivity and its slope in the strain. Their dipoles take the band edge's own slope, in place of the program's estimated offset. A barrier is a plain difference of energies.", "known_error": "This kind missed its check against measurements. The main methods missed five measured migration volumes, all small, by 93% of their mean size on average. Only one was in a host with a gap, germanium, where r²SCAN has the right sign but over twice the size. No saddle's anisotropy was checked. A migration volume can depend on the supercell's size, mostly in oxides and Ge. In r²SCAN a larger supercell changed 13 of 77 migration volumes by over 10% and 0.5 Å³, with a median of 19% among those. Ten of them were among the 32 in oxides, and two among the five in Ge.", "definitions": "Strain and stress are positive in tension. The conventional cell's a lies along x and its b in the plane of x and y, and tensors are listed as xx, yy, zz, yz, xz and xy. The elastic dipole is minus the formation energy's slope in the strain, with the atoms' chemical potentials fixed. The relaxation volume is that energy's slope in the pressure, where 1 Å³ is 6.24 meV/GPa. It's the crystal's change of volume at a fixed number of sites. An atom's listed neighbours are only its nearest, and may leave out bonds that are over about a tenth longer. A charged defect's values depend on where its electrons go, and have the Fermi level tied to the valence band's top unless they name the conduction band. Where a strain splits either edge, dipoles and slopes take its mean. The barrier is the saddle's energy over the lowest form's, which needn't lie beside it, and leaves out the defect's formation. The migration dipole is the saddle's less the mean over the lowest form's orientations, and a positive migration volume means that pressure raises the barrier. Under biaxial strain the crystal is a film on the named plane with a free face, and under uniaxial stress a bar along the named direction with free sides, both by linear elasticity.", "notes": ["This charge needn't be the stable one at a given Fermi level.", "Without strain, one such path runs only within one plane, or any equivalent one, and the search found none as low that spreads further."], "host_crystal": {"space_group": "P2_1/c", "a_b_c_Å": {"r²SCAN": [5.153, 5.225, 5.33], "HSE06": [5.15, 5.197, 5.323], "PBEsol": [5.128, 5.211, 5.296]}, "β_in_r²SCAN_degrees": 99.4, "volume_per_atom_Å3": {"r²SCAN": 11.8, "HSE06": 11.71, "PBEsol": 11.63}, "bulk_modulus_GPa": {"r²SCAN": 176, "HSE06": 203, "PBEsol": 170}, "elastic_constants_in_r²SCAN_GPa": {"C11": 320, "C12": 175, "C13": 88, "C15": 48, "C22": 399, "C23": 166, "C25": -6, "C33": 248, "C35": 9, "C44": 86, "C46": -10, "C55": 89, "C66": 130}, "band_gap_eV": {"r²SCAN": 4.15, "HSE06": 5.3, "PBEsol": 3.59}, "gap_under_pressure_meV_per_GPa": {"r²SCAN": 0.8, "HSE06": -3.6, "PBEsol": 6.0}}, "lowest_form": {"charge": 3, "net_spin_μB": 0, "structure_in_r²SCAN": {"point_group_within_0.1_Å": "1", "in_words": "One N lies between the sites, with 2 O at 1.26 to 1.28 Å. The host's other largest moves are O by 0.51 Å, O by 0.48 Å and Zr by 0.43 Å.", "nearest_atoms_Å": ["N 0.00 0.00 0.00", "O 0.28 -0.87 -0.86", "O 0.64 1.08 -0.22", "Zr 2.44 0.00 -1.15"]}, "Bader_charges_and_volumes_in_r²SCAN": "N +0.51 e and 6.8 Å³; the perfect host's O -1.34 e and 12.7 Å³; the perfect host's Zr +2.69 e and 10.0 Å³", "elastic_dipole_eV": {"r²SCAN": [4.1, 16.1, 9.9, 1.0, 1.9, -0.4], "HSE06": [6.2, 16.6, 14.5, 0.9, 1.6, -0.5], "PBEsol": [2.4, 15.9, 7.7, 1.0, 2.6, -0.2]}, "relaxation_volume_Å3": {"r²SCAN": 6.4, "HSE06": 8.8, "PBEsol": 4.5}, "relaxation_volume_with_the_Fermi_level_at_the_conduction_band_Å3": {"r²SCAN": 6.7, "HSE06": 7.1, "PBEsol": 7.4}}, "saddle": {"charge": 3, "net_spin_μB": 0, "structure_in_r²SCAN": {"point_group_within_0.1_Å": "1", "in_words": "One N lies between the sites, with 3 O at 1.33 to 1.42 Å and 1 Zr at 2.09 Å. One Zr has 4 O at 1.98 to 2.06 Å, 1 N at 2.09 Å and 1 O at 2.41 Å, and lies 0.92 Å from a site of Zr, which in the perfect crystal has 7 neighbours at a mean 2.16 Å. The host's other largest moves are O by 0.53 Å, O by 0.49 Å and O by 0.31 Å.", "nearest_atoms_Å": ["Zr -0.97 0.36 -0.16", "N 0.97 -0.36 0.16", "O 1.32 -1.32 -0.70", "O 1.79 0.77 0.14", "O 0.96 -0.80 1.51", "O -0.88 1.73 -1.59", "O -1.24 1.77 1.25", "O -1.77 -1.08 1.02", "O -1.29 -0.92 -1.74", "O -3.26 1.08 0.09"]}, "Bader_charges_and_volumes_in_r²SCAN": "N +0.35 e and 5.8 Å³; Zr +2.59 e and 9.9 Å³", "elastic_dipole_eV": {"r²SCAN": [12.3, 23.4, 15.3, -0.6, 6.9, -4.7], "HSE06": [13.9, 23.2, 20.2, -1.0, 7.3, -4.1], "PBEsol": [11.0, 23.3, 12.4, 0.0, 6.3, -5.4]}, "relaxation_volume_Å3": {"r²SCAN": 11.2, "HSE06": 13.2, "PBEsol": 9.4}, "relaxation_volume_with_the_Fermi_level_at_the_conduction_band_Å3": {"r²SCAN": 11.5, "HSE06": 11.5, "PBEsol": 12.3}}, "hop": {"largest_moves_between_its_ends": "N by (0.5, 1.1, -1.0) Å, O by (-0.7, 1.1, 0.2) Å and O by (0.8, -0.5, -0.9) Å", "barrier_eV": {"r²SCAN": 1.93, "HSE06": 1.64, "PBEsol": 1.82}, "migration_dipole_eV": {"r²SCAN": [8.3, 7.4, 5.5, -0.6, 5.0, -4.7], "HSE06": [7.7, 6.6, 5.8, -1.0, 5.7, -4.1], "PBEsol": [8.6, 7.5, 4.7, 0.0, 3.7, -5.4]}, "migration_volume_Å3": {"r²SCAN": 4.8, "HSE06": 4.4, "PBEsol": 5.0}, "slopes_of_the_barrier": {"meV_per_%_of_biaxial_strain": {"(0 0 1)": {"r²SCAN": -83, "HSE06": -64, "PBEsol": -103}}, "meV_per_%_of_strain_under_uniaxial_stress": {"[1 0 0]": {"r²SCAN": -21, "HSE06": -14, "PBEsol": -31}}}, "classical_rates_with_an_assumed_prefactor_of_1e13_per_s": {"at_400_°C": {"log10_of_hops_per_s": {"r²SCAN": -1.5, "HSE06": 0.8, "PBEsol": -0.6}, "factor_at_1_GPa_of_pressure": {"r²SCAN": 0.59, "HSE06": 0.62, "PBEsol": 0.59}, "range_of_the_methods_in_decades": 2.2}}}, "agreement_of_the_methods": "Each of the defect's volumes and slopes has 3 methods. Of the 7 that aren't close to zero, they agree on every sign, and their range is a median 28% of the largest size. With r²SCAN in VASP at 600 eV, on the same lattice, elastic constants and k-points, the migration volume is 4.9 Å³ against 4.8, which differs by 0% of the host's volume per atom. Its dipole's components change by up to 0.1 eV and its principal values by 0.1, of at most 14.6.", "series_in_r²SCAN": {"hydrostatic_pressure": {"volume_change_%": [-1.5, 0.0, 1.5], "pressure_GPa": [2.44, 0.0, -2.84], "lowest_form": {"mean_distance_from_N_to_its_2_nearest_O_Å": [1.268, 1.268, 1.267]}, "saddle": {"mean_distance_from_N_to_its_3_nearest_O_Å": [1.381, 1.385, 1.388]}, "barrier_eV": [2.011, 1.931, 1.851]}, "biaxial_strain_on_(0 0 1)": {"strain_%": [-2.0, -1.0, 0.0, 1.0, 2.0], "stress_GPa": [-7.99, -4.03, 0.0, 3.92, 7.67], "volume_change_per_unit_strain": 0.99, "lowest_form": {"mean_distance_from_N_to_its_2_nearest_O_Å": [1.268, 1.268, 1.268, 1.267, 1.267]}, "saddle": {"mean_distance_from_N_to_its_3_nearest_O_Å": [1.385, 1.385, 1.385, 1.383, 1.382]}, "barrier_eV": [1.972, 1.98, 1.931, 1.825, 1.69]}, "uniaxial_stress_along_[1 0 0]": {"strain_%": [-1.0, 0.0, 1.0], "stress_GPa": [-2.08, 0.0, 2.22], "volume_change_per_unit_strain": 0.52, "lowest_form": {"mean_distance_from_N_to_its_2_nearest_O_Å": [1.268, 1.268, 1.267]}, "saddle": {"mean_distance_from_N_to_its_3_nearest_O_Å": [1.387, 1.385, 1.382]}, "barrier_eV": [1.942, 1.931, 1.9]}}, "run_times": ["r²SCAN relaxation and search for lower states of the perfect supercell, in our DFT code (144 atoms): 147 s on 8 vCPUs (AMD EPYC).", "r²SCAN relaxation and search for lower states, in our DFT code (145 atoms): 351 s on 8 vCPUs (AMD EPYC).", "r²SCAN relaxations and searches for lower states under strain of the perfect supercell, in our DFT code, 3 runs (144 atoms): 333 to 593 s each on 8 vCPUs (AMD EPYC).", "r²SCAN relaxations and searches for lower states under strain, in our DFT code (145 atoms): 8,047 s on 8 vCPUs (Intel Xeon).", "r²SCAN saddle search and search for lower states, in our DFT code (145 atoms): 917 s on 8 vCPUs (AMD EPYC).", "r²SCAN saddle searches and searches for lower states under strain, in our DFT code (145 atoms): 6,517 s on 8 vCPUs (Intel Xeon).", "HSE06 relaxation and search for lower states of the perfect supercell, in our DFT code (144 atoms): 37 s on one H200.", "HSE06 relaxation and search for lower states, in our DFT code (145 atoms): 2,526 s on 16 vCPUs (AMD EPYC 9755).", "HSE06 saddle search and search for lower states, in our DFT code (145 atoms): 2,077 s on 16 vCPUs (AMD EPYC 9755).", "PBEsol relaxation and search for lower states of the perfect supercell, in our DFT code (144 atoms): 89 s on 8 vCPUs (AMD EPYC).", "PBEsol relaxation and search for lower states, in our DFT code (145 atoms): 108 s on 8 vCPUs (AMD EPYC).", "PBEsol saddle search and search for lower states, in our DFT code (145 atoms): 207 s on 8 vCPUs (AMD EPYC)."]}